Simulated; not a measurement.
{"series": "an adatom's exchange into the top layer, as the crystal changes (dopant: P; face: (001)-2×1; cover: none)", "what_changes": "the crystal", "about": "These values are gathered from the members' own records, and the series may have further members that aren't given here. A pair of members is compared in the methods that have both. The methods disagree on it if two put it in opposite orders, each by more than any stated margin, and it's otherwise too close to tell if one is within that margin. Signs are counted likewise. A percentage is null where the mean size is within the margin. Agreement between methods doesn't show that they're right.", "quantities": [{"quantity": "the reaction energy, in eV", "methods_and_checks": ["Plane-wave PAW DFT on slabs in the DFT code, with no zero-point terms. A learned potential proposed the structures, r²SCAN+rVV10 converged them, and any other method is a single point on those. This sort of step hasn't been checked against measurements. Where 17 of our saddles' energies from the gas were set against experiments, mostly for small molecules on silicon and metals, r²SCAN+rVV10 was off by 0.38 eV on average (70% of their mean size), and too low in 16. On the same structures the error was 0.30 eV (55%) in rev-vdW-DF2, 0.28 eV (51%) in RPBE. RPBE has no dispersion term, so can put a state that dispersion binds, as it does a large adsorbed molecule, far too high. The methods' agreement is therefore also counted without it."], "members": [{"member": "Ge", "r²SCAN+rVV10": -0.26, "HSE06-D3(BJ)": -0.25, "rev-vdW-DF2": -0.33, "RPBE": -0.35}, {"member": "Si", "note": "Its own record lists a doubt. In one of its states a bare dimer is flat, and the methods disagree on what that costs. ", "r²SCAN+rVV10": -0.36, "HSE06-D3(BJ)": -0.34, "rev-vdW-DF2": -0.33, "RPBE": -0.31}], "agreement": {"margin": 0.03, "all methods but RPBE": {"on_each_member's_sign": {"agree": 2, "disagree": 0}, "on_each_pair's_order": {"agree": 0, "disagree": 0, "too_close_to_tell": 1}}, "all methods": {"on_each_member's_sign": {"agree": 2, "disagree": 0}, "on_each_pair's_order": {"agree": 0, "disagree": 1}}, "HSE06-D3(BJ) against r²SCAN+rVV10": {"on_each_member's_sign": {"agree": 2, "disagree": 0}, "on_each_pair's_order": {"agree": 1, "disagree": 0}, "mean_difference": 0.015, "mean_absolute_difference_as_percent_of_the_mean_size": 4.8, "mean_absolute_difference_in_changes_between_members_as_percent_of_their_mean_size": 10.0}, "rev-vdW-DF2 against r²SCAN+rVV10": {"on_each_member's_sign": {"agree": 2, "disagree": 0}, "on_each_pair's_order": {"agree": 0, "disagree": 0, "too_close_to_tell": 1}, "mean_difference": -0.02, "mean_absolute_difference_as_percent_of_the_mean_size": 16.1, "mean_absolute_difference_in_changes_between_members_as_percent_of_their_mean_size": 100.0}, "RPBE against r²SCAN+rVV10": {"on_each_member's_sign": {"agree": 2, "disagree": 0}, "on_each_pair's_order": {"agree": 0, "disagree": 1}, "mean_difference": -0.02, "mean_absolute_difference_as_percent_of_the_mean_size": 22.6, "mean_absolute_difference_in_changes_between_members_as_percent_of_their_mean_size": 140.0}}}]}